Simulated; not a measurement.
{"formula": "Ag3VSe4", "space_group": "Pmn2_1", "property": "spin–orbit splittings at the band edges", "method": {"name": "r²SCAN with spin–orbit coupling", "program": "dft", "known_error": "In our tests on 11 semiconductors with no atom heavier than tellurium, r²SCAN's split-off energies were typically 5% under the measured ones (in Carrier and Wei, arXiv:cond-mat/0403409), while its gaps are usually too narrow, and its spin splittings have had only one test against measurement (Sakano et al., arXiv:1205.3005)."}, "notes": ["The bands, and so the gap, were made self-consistent with spin–orbit coupling, with no atom moved.", "Coordinates of k are in the reciprocal axes of the conventional cell.", "The remaining notes are on the crystal's structure and ground state.", "r²SCAN+rVV10 puts Cu's and Ag's filled d levels too high, so such a compound's gap is typically 0.6 to 1.1 eV too narrow, and can close."], "caution": "Some of these results are doubtful; see the notes after them.", "values": {"r²SCAN_gap_without_the_coupling_eV": 0.53, "r²SCAN_gap_with_the_coupling_eV": 0.52, "valence_top_at": "zone-boundary point k = (0, 0.5, 0)", "conduction_bottom_at": "zone-boundary point k = (0.5, 0.5, 0.5)", "valence_spin_splitting_meV": 0, "valence_spin_splitting_coefficient_α_eV_Å": 0.17, "conduction_spin_splitting_meV": 0, "conduction_spin_splitting_coefficient_α_eV_Å": "under 0.05"}, "structure": {"cell": {"a": 7.985, "b": 7.068, "c": 7.009}, "sites": [["Ag", "2a", 0, 0.1456, 0], ["Ag", "4b", 0.2518, 0.3169, 0.489], ["V", "2a", 0, 0.8207, 0.5173], ["Se", "2a", 0, 0.1245, 0.6302], ["Se", "2a", 0, 0.8242, 0.1932], ["Se", "4b", 0.2367, 0.6658, 0.6216]], "relaxed_in": "r²SCAN+rVV10", "starting_structure": "a calculated one from the Alexandria database"}, "ground_state": {"method": "r²SCAN+rVV10", "program": "dft", "energy_above_hull_meV_per_atom": 59, "magnetic_order": "none"}, "notes_on_the_results": {"notes": ["r²SCAN's gap with the coupling, 0.52 eV, is well under HSE06's with spin–orbit coupling, 1.02, which can make the spin splittings many times too large.", "Without the coupling, neither edge is a threefold level that lies clear of the other bands, so no split-off energy is given.", "Spins at the valence edge: the band's two branches lie within 1 meV of each other. Near the zone-boundary point k = (0, 0.5, 0) they part by 2αk, with a linear coefficient α of 0.17 eV Å across [0 0 1] and next to nothing along it. The spins circle round the point at right angles to k, in Rashba's pattern. Their component along any one axis makes up at most 51% of their squared length, with each direction of k weighted by its splitting squared. Rashba's pattern makes up 100% of the spins' squared length, with the same weights.", "Spins at the conduction edge: the band's two branches lie within 1 meV of each other. Near the zone-boundary point k = (0.5, 0.5, 0.5) they have no splitting that is linear in k, or one with a coefficient under 0.05 eV Å. The fit gives about 0.012, which is too small to be resolved here."]}, "run_times": {"this_property": ["r²SCAN single point, 2 runs (16 atoms): 51 s (36 k-points) and 81 s (96 k-points) on 4 vCPUs (Intel Xeon).", "r²SCAN single point with band energies, 2 runs (16 atoms, 72 k-points): 18 s (bands at 94 k-points) and 54 s (bands at 35 k-points) on 16 vCPUs.", "r²SCAN+SOC single point with band energies (16 atoms, 36 k-points, with a search for the band edges over many further k-points): 90 s on 16 vCPUs (AMD EPYC).", "Together these used 52 vCPU-minutes."]}}